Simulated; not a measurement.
{"formula": "FeCuZn", "space_group": "Pbcm", "property": "relaxed structure and formation energy", "method": {"name": "r²SCAN", "program": "dft", "known_error": "On magnetic metals in our tests, it missed measured formation enthalpies by 0.08 eV per atom and volumes by 2% on average. Its competing phases and elements may have used any of our builds. Put on one zero, their energies agreed within 0.13 meV per atom in nine of ten, but about one magnetic run in fifty ended in another state."}, "notes": ["The hull is built from a list of measured and predicted phases of these elements, in the same method. Most of those were relaxed by a learned potential and then loosely by DFT, which in a few left the potential's cell as it was.", "In our tests the cohesive energies of 22 transition metals missed by 0.4 eV per atom on average, and a compound carries its elements' errors in proportion.", "The states at the Fermi level are averaged over about 0.1 eV.", "The formation energy is relative to ferromagnetic bcc Fe, fcc Cu and hcp Zn.", "Our list of phases has no other structure of this formula, so none was compared.", "r²SCAN puts the magnetic metals Cr, Fe and Co too low in energy beside many of their compounds, so one that has been made can seem unstable, most of all where that element is among its competing phases. In our tests, the formation energies of CoSb, Co₂P, Zr₂Co, HfCo₂, FeGe, FeSi and Cr₃Si lay about 0.1 to 0.2 eV per atom above measured ones, but those of Pt's alloys with Cr or Fe (CrPt₃, FePt, FePt₃ and Fe₃Pt) lay about as far below.", "r²SCAN can give a metal moments that are too large, or that the real one lacks, and can choose the wrong order."], "values": {"formation_energy_eV_per_atom": -0.008, "energy_above_hull_meV_per_atom": 66, "cohesive_energy_eV_per_atom": 3.35, "band_gap_eV": 0.0, "states_at_fermi_level_per_eV_per_atom": 0.42, "unenhanced_sommerfeld_coefficient_mJ_per_K2_per_mol_of_atoms": 0.99, "density_g_per_cm3": 8.34, "volume_Å3_per_atom": 12.26, "magnetic_order": "antiferromagnetic", "kind_of_order_is_decided_in_this_method": true, "net_moment_μB_per_formula_unit": 0.0, "dimensions_of_bonding": 3, "is_polar": false, "nearest_neighbours_Å": {"Fe–Fe": 2.48, "Cu–Zn": 2.5}, "neighbours": {"Fe": "6 Fe (2 at 2.48, 2 at 2.49 and 2 at 2.65 Å), 5 Zn (2 at 2.61, 2 at 2.63 and 1 at 2.66 Å) and 1 Cu at 2.76 Å [anticuboctahedron]", "Cu": "5 Zn at 2.50 to 2.62 Å, 6 Cu (2 at 2.53, 2 at 2.56 and 2 at 2.62 Å) and 1 Fe at 2.76 Å [anticuboctahedron]", "Zn": "5 Cu at 2.50 to 2.62 Å, 5 Fe (2 at 2.61, 2 at 2.63 and 1 at 2.66 Å) and 2 Zn at 2.66 Å [anticuboctahedron]"}, "lowest_mixture_of_other_formulas": [{"formula": "Cu5Zn8", "space_group": "I-43m", "share_of_atoms": 0.456, "formation_energy_eV_per_atom": -0.126, "structure_is_from": "the Materials Project"}, {"formula": "Fe", "share_of_atoms": 0.333}, {"formula": "Cu3Zn", "space_group": "Pm-3m", "share_of_atoms": 0.21, "formation_energy_eV_per_atom": -0.076, "structure_is_by_analogy": true}], "energy_above_that_mixture_meV_per_atom": 66}, "structure": {"cell": {"a": 8.044, "b": 4.332, "c": 4.223}, "sites": [["Fe", "4d", 0.0748, 0.0645, 0.25], ["Cu", "4d", 0.4183, 0.0716, 0.25], ["Zn", "4d", 0.256, 0.5642, 0.25]], "relaxed_in": "r²SCAN", "before_relaxation": {"source": "a calculated one from the Alexandria database", "space_group": "Pbcm", "cell": {"a": 8.163, "b": 4.352, "c": 4.235}, "sites": [["Fe", "4d", 0.0724, 0.0705, 0.25], ["Cu", "4d", 0.4171, 0.0695, 0.25], ["Zn", "4d", 0.2517, 0.5633, 0.25]]}}, "notes_on_the_results": {"notes": ["DFT reaches this structure both by itself and after a learned potential has taken the relaxation's first steps. No distortion of lower symmetry was looked for, except any that an order of spins or orbitals brings, so the crystal may be unstable against one."]}, "run_times": {"relaxation_and_ground_state": ["The learned potential PET-OMat, first guess at the structure, which DFT may not use (12 atoms): 10 s on 4 vCPUs (AMD EPYC).", "r²SCAN single point, 8 runs (12 atoms): from 17 s (216 k-points, light settings) to 50 s (240 k-points, spin-polarised, light settings) on 4 vCPUs (Intel Xeon), summing to 4.6 min.", "r²SCAN single point, 17 runs (spin-polarised): from 7 s (12 atoms, 216 k-points, light settings) to 47 s (24 atoms, 112 k-points, light settings) on 16 vCPUs, summing to 6.8 min.", "r²SCAN relaxation, 9 runs (spin-polarised): from 16 s (12 atoms, 280 k-points, 7 steps) to 43 s (24 atoms, 144 k-points, 7 steps) on 16 vCPUs, summing to 4.5 min.", "r²SCAN single point with band energies (24 atoms, 288 k-points, bands at 164 k-points, spin-polarised): 1.9 min on 16 vCPUs (Intel Xeon).", "Together these used 3.8 vCPU-hours."]}}